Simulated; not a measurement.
{"formula": "Ti(SO4)2", "space_group": "R3", "property": "relaxed structure and formation energy", "method": {"name": "r²SCAN", "program": "dft", "known_error": "On oxides and halides in our tests, it missed measured formation enthalpies by 0.07 eV per atom and volumes by 1% on average. Its competing phases and elements may have used any of our builds. Put on one zero, their energies agreed within 0.13 meV per atom in nine of ten, but about one magnetic run in fifty ended in another state."}, "notes": ["A learned potential took the relaxation's first steps, and DFT finished it. No distortion of lower symmetry was looked for, except any that an order of spins or orbitals brings, so the crystal may be unstable against one.", "The hull is built from a list of measured and predicted phases of these elements, in the same method. Most of those were relaxed by a learned potential and then loosely by DFT, which in a few left the potential's cell as it was.", "In our tests the cohesive energies of 22 transition metals missed by 0.4 eV per atom on average, and a compound carries its elements' errors in proportion.", "A label such as Ti1 counts that element's sites, in the structure's order.", "The relaxed crystal is itself among the listed phases, one from the Materials Project.", "The gap in r²SCAN is typically 20 to 30% too narrow, by our tests."], "values": {"formation_energy_eV_per_atom": -1.859, "energy_above_hull_meV_per_atom": 13, "cohesive_energy_eV_per_atom": 4.89, "band_gap_eV": 2.77, "gap_is_direct": false, "least_direct_gap_eV": 2.79, "density_g_per_cm3": 2.69, "volume_Å3_per_atom": 13.45, "magnetic_order": "none", "dimensions_of_bonding": 3, "is_polar": true, "nearest_neighbours_Å": {"S–O": 1.41, "Ti–O": 1.91}, "neighbours": {"Ti1 and Ti3": "6 O at 1.94 to 1.97 Å [TiO₆ octahedron, angles 86 to 96°]", "Ti2": "6 O (3 at 1.91 and 3 at 1.93 Å) [TiO₆ octahedron, angles 85 to 95°]", "S1 and S2": "4 O at 1.41 to 1.51 Å", "O1, O2, O3, O4, O6 and O8": "1 S at 1.50 to 1.51 Å and 1 Ti at 1.91 to 1.97 Å (S–O–Ti 141 to 155°)", "O5 and O7": "1 S at 1.41 Å"}, "lowest_mixture_of_other_formulas": [{"formula": "TiO(SO4)", "space_group": "C2/c", "share_of_atoms": 0.636, "formation_energy_eV_per_atom": -2.221, "structure_is_from": "the Materials Project"}, {"formula": "SO3", "space_group": "P2_1/c", "share_of_atoms": 0.364, "formation_energy_eV_per_atom": -1.117, "structure_is_from": "the Materials Project"}], "energy_above_that_mixture_meV_per_atom": -40}, "structure": {"cell": {"a": 8.34, "c": 22.113}, "sites": [["Ti", "3a", 0, 0, 0], ["Ti", "3a", 0, 0, 0.2105], ["Ti", "3a", 0, 0, 0.4967], ["S", "9b", 0.0109, 0.2835, 0.1045], ["S", "9b", 0.0491, 0.6706, 0.272], ["O", "9b", 0.0066, 0.1866, 0.4425], ["O", "9b", 0.0214, 0.8193, 0.5482], ["O", "9b", 0.052, 0.2055, 0.1595], ["O", "9b", 0.0753, 0.2178, 0.0513], ["O", "9b", 0.082, 0.5091, 0.4341], ["O", "9b", 0.1571, 0.7031, 0.9234], ["O", "9b", 0.1773, 0.7477, 0.3201], ["O", "9b", 0.1847, 0.7375, 0.6179]], "relaxed_in": "r²SCAN", "before_relaxation": {"source": "a calculated one from the Materials Project", "space_group": "R3", "cell": {"a": 8.321, "c": 22}, "sites": [["Ti", "3a", 0, 0, 0], ["Ti", "3a", 0, 0, 0.2111], ["Ti", "3a", 0, 0, 0.4966], ["S", "9b", 0.0085, 0.2836, 0.1044], ["S", "9b", 0.0501, 0.671, 0.2727], ["O", "9b", 0.0085, 0.1887, 0.4424], ["O", "9b", 0.0187, 0.8179, 0.5485], ["O", "9b", 0.0469, 0.2051, 0.1599], ["O", "9b", 0.0751, 0.2181, 0.0516], ["O", "9b", 0.084, 0.511, 0.4332], ["O", "9b", 0.1565, 0.7018, 0.9245], ["O", "9b", 0.1776, 0.7467, 0.3209], ["O", "9b", 0.1847, 0.7387, 0.6178]]}}, "notes_on_the_results": {"notes": ["Through its 6 O, each Ti shares corners with 6 S. Through its 4 O, each S shares corners with 3 Ti.", "The formation energy is relative to ω-Ti (lower in r²SCAN than its usual form), orthorhombic S₈ and O₂ molecules.", "The crystal lies 13 meV per atom above another structure of this formula, one from our own calculations in space group P-3. That structure has a formation energy of −1.873 eV per atom and 12.7 Å³ per atom, and is listed with 11 atoms in its primitive cell. On its own mesh of k-points, that structure's gap is 2.8 eV in r²SCAN.", "No moments survive from a start with parallel spins.", "The band gap is indirect, from a point near k = (0, 0, 0.37) to the zone-boundary point k = (0, 0.5, 1). The least direct gap lies at a point near k = (0.01, 0.09, 0.29). Here k is in the reciprocal axes of the conventional cell."]}, "run_times": {"relaxation_and_ground_state": ["The learned potential PET-MAD, first guess at the structure, which DFT may not use (33 atoms): 13 s on 4 vCPUs (Intel Xeon).", "r²SCAN single point, 2 runs (33 atoms): 11 s (25 k-points, spin-polarised) and 16 s (98 k-points) on 16 vCPUs (AMD EPYC).", "r²SCAN relaxation (33 atoms, 25 k-points, 7 steps): 13 s on 16 vCPUs (AMD EPYC).", "r²SCAN single point with band energies, 2 runs (33 atoms, 25 k-points): 18 s (bands at 44 k-points) and 21 s (bands at 45 k-points) on 16 vCPUs (AMD EPYC).", "Together these used 22 vCPU-minutes."]}}